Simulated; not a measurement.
{"formula": "La5Ge5Si2", "space_group": "C2/m", "property": "Bader charges", "method": {"name": "r²SCAN, with Bader's analysis of the density", "program": "our DFT code", "known_error": "In our tests on over 100 crystals, our DFT code's and VASP's mean charges of an element differed by 0.01 e in the median, and by about 0.3 e at most, in perchlorates, where our DFT code's match a calculation with all the electrons."}, "notes": ["Sites are numbered by element in the order of the structure's list, and are given only where an element's atoms differ by 0.05 e or more.", "A Bader charge is not an oxidation state: in a salt it's usually smaller, and in an alloy it also counts how the atoms share the space.", "Our own script averages the atoms' charges, and gives any maximum of the density on a bond between two like atoms of a non-metal or metalloid to those atoms.", "Electrons between the atoms, as in an electride, count as an atom's unless the density has a maximum there."], "structure": {"cell": {"a": 15.334, "b": 4.213, "c": 11.579, "beta": 126.53}, "sites": [["La", "2a", 0, 0, 0], ["La", "4i", 0.3138, 0, 0.4211], ["La", "4i", 0.3734, 0, 0.1788], ["Ge", "2c", 0, 0, 0.5], ["Ge", "4i", 0.059, 0, 0.3139], ["Ge", "4i", 0.3018, 0, 0.8657], ["Si", "4i", 0.3776, 0, 0.732]], "relaxed_in": "r²SCAN", "starting_structure": "a calculated one from the Alexandria database"}, "values": {"mean_charges_e": {"La": 1.39, "Ge": -1.12, "Si": -0.67}, "charges_of_unlike_sites_e": {"La1": 1.47, "La2": 1.37, "La3": 1.37, "Ge1": -0.99, "Ge2": -0.95, "Ge3": -1.35}, "mean_basin_volumes_Å3": {"La": 23.7, "Ge": 27.8, "Si": 21.5}}, "ground_state": {"method": "r²SCAN", "program": "our DFT code", "energy_above_hull_meV_per_atom": 39, "magnetic_order": "none"}, "run_times": {"this_property": ["Our DFT code, r²SCAN single point with Bader charges (12 atoms, 300 k-points): 19 s on 16 vCPUs (AMD EPYC)."]}}